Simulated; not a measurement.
{"material": "amorphous SiO₂/largely crystalline HfO₂ with an oxide layer of Ti, at 3.6×10¹⁴ cations/cm²", "family": "thinner and thicker dipole layers between amorphous silica and largely crystalline hafnia", "design": {"dopant": "Ti", "codopant": null, "share": 50, "cations": 4}, "added_cations_1e14_per_cm2": {"Ti": 3.63}, "method": "Learned potentials made this structure. NEP89 quenched the two films, and PET-MAD relaxed them, and then, with every mass set to 25 u, melted the middle of the stack at 5000 K, held it at 3200 K for 4.5 ps, cooled it to 1400 K in 9 ps and then to 100 K, and relaxed it. r²SCAN at 500 eV (PAW, Γ point, dipole correction) then relaxed it for up to 12 steps, towards 0.12 eV/Å. Atoms tagged 0 stayed where the potentials put them, and those tagged 2 moved as one body. The undoped stacks' and crystalline oxides' values were calculated beforehand in the DFT code, with the same PAW files. A threshold shift is the vacuum step of a blank, which is the same stack with a layer of HfO₂, less this stack's. The blank's layer has as many cations as this one. What HSE06 adds to the blank is taken from a blank with eight. No cell was tested for whether bonds still join the silica to the hafnia.", "check_against_measurements": "At this dose the method failed its check. With La, Al and Y, mean shifts from the blank were 0.165 V off, where predicting no shift gives 0.166, though the three came out in the measured order. From the stack with no layer, which wasn't the check's zero, they were 0.05 V off. The measured values were interpolated or scaled from other doses, and the other elements and quantities are unchecked at this one. Measured with Ti alone, in other stacks: about +0.25 V for 1 nm of its oxide (Maeng et al., Applied Physics Letters 96, 082905, 2010).", "limits": "There is no silicon channel, gate metal or fixed charge, and the layer was put at the interface by hand. The potentials have no explicit long-range electrostatics. PET-MAD's energies favour large dipoles more than r²SCAN's do, so it probably exaggerates differences between layers. The slab's free faces can set its gap. The melt's height is fixed by an assumed volume for each oxide, which the added thickness mostly repeats.", "note": "This is one small glass. Its step scatters from glass to glass by 0.6 to 1.2 V, depending on the layer, so only the mean of many is a prediction. A state's shares are as the DFT code divides it among the atoms, and another division would give other shares.", "zero_of_the_shifts": "The blank only adds HfO₂ to HfO₂, which should shift nothing, yet its vacuum step lies 0.21 ± 0.05 V from that of the stack with no layer, for an unknown cause. So the zero of these shifts is unsure by about that much, and those from the blank were mostly more negative than the measured ones. This layer's mean shift is negative from the blank and positive from the stack with no layer, so the calculation doesn't show which way it moves a threshold.", "threshold_shift_of_all_cells_V": {"mean": -0.083, "standard_error": 0.065, "cells": 126, "mean_from_the_stack_with_no_layer": 0.122}, "r2SCAN": {"vacuum_step_hafnia_less_silica_eV": -0.584, "slab_gap_eV": 2.781, "highest_filled_state_shares": {"O": 0.94, "Si": 0.0, "Hf": 0.06, "Ti": 0.0}, "lowest_empty_state_shares": {"O": 0.21, "Si": 0.02, "Hf": 0.01, "Ti": 0.76}, "threshold_shift_V": -0.838, "largest_force_left_eV_per_angstrom": 0.148, "dopants": {"Ti": {"effective_coordination_number": 4.06, "oxygen_bond_angstrom": 1.862, "share_of_its_oxygens_on_Si": 0.53, "share_of_its_oxygens_on_Hf": 0.4}}, "Si_O_Si_bridges": 42, "oxygens_on_one_Si": 12, "O_O_bonds": 0}, "HSE06_on_that_structure": {"vacuum_step_hafnia_less_silica_eV": -0.593, "slab_gap_eV": 3.934}, "structure_from_the_learned_potentials": {"cell_angstrom": [10.5, 10.5, 28.0], "elements": "O Si Si Si O O O Si O O O O O O O Si O O Si Si O O Si O O Si O O Si O Si O Si O Si O O O Si O O O O O Si Si O O O Si O O O O Si O O Si O O O O O Si O Si O Si Si Si O O O O Hf O O O Hf Hf O Hf O Hf Hf O O Hf O O O O Hf O O O O Hf Hf O O O Hf O O Hf O O O O Hf O Hf Hf O O Hf Hf Hf O O O O O O O O O Hf O O Hf Hf Hf Hf O O O O Hf O O O O O O Ti O O Ti O O O Ti Ti O", "tags": "000101011001010100111011011100010111100000010000100101010111101011000101121212111112222212121112122222221121222112121211212212111121221211222111111111111111", "positions_angstrom": [[7.743, 0.365, 5.75], [9.655, 6.299, 8.368], [7.18, 1.645, 6.625], [9.698, 6.673, 11.657], [1.966, 5.513, 5.952], [2.278, 3.387, 9.802], [10.245, 7.582, 7.584], [2.932, 9.917, 10.29], [2.92, 1.022, 10.543], [6.762, 8.245, 5.555], [7.498, 1.3, 8.203], [0.45, 1.823, 11.312], [8.402, 5.485, 7.718], [5.878, 0.851, 11.751], [0.429, 5.288, 8.29], [9.909, 1.514, 12.58], [3.124, 0.401, 6.976], [3.268, 7.054, 7.714], [1.689, 8.311, 12.217], [3.983, 6.206, 11.444], [3.705, 2.137, 13.139], [9.973, 4.476, 5.998], [4.448, 3.56, 12.679], [6.321, 8.955, 12.632], [5.882, 6.712, 7.543], [0.774, 5.879, 14.046], [8.365, 1.907, 12.111], [7.066, 9.743, 10.23], [1.796, 0.036, 7.846], [5.55, 1.588, 6.426], [4.544, 6.226, 8.301], [2.615, 7.082, 11.663], [3.195, 3.532, 8.393], [9.533, 6.558, 10.013], [10.139, 3.252, 15.197], [10.357, 2.509, 13.775], [8.15, 8.01, 14.709], [1.057, 1.199, 8.741], [6.973, 10.341, 8.752], [4.412, 6.795, 5.416], [4.245, 4.676, 7.918], [9.366, 8.758, 5.564], [4.045, 2.17, 8.501], [4.541, 6.381, 9.916], [7.913, 9.271, 6.144], [8.308, 4.665, 6.321], [7.144, 5.593, 5.517], [2.264, 9.379, 8.892], [0.61, 9.265, 16.549], [2.872, 6.86, 6.136], [5.365, 10.351, 8.394], [1.692, 9.533, 11.205], [7.734, 9.245, 7.793], [4.388, 9.377, 10.805], [6.051, 6.814, 5.931], [0.087, 5.598, 12.545], [7.751, 3.126, 6.295], [6.795, 1.965, 12.475], [9.902, 0.0, 13.195], [5.964, 6.767, 14.867], [8.181, 6.73, 12.252], [1.903, 3.441, 7.381], [0.07, 8.001, 12.126], [0.908, 4.65, 6.858], [5.118, 6.576, 12.532], [5.878, 9.804, 11.352], [0.64, 10.018, 6.875], [0.274, 8.526, 6.384], [4.538, 0.976, 7.543], [1.599, 1.924, 10.132], [1.712, 7.989, 5.746], [5.956, 3.306, 12.064], [3.811, 5.144, 16.551], [2.135, 5.8, 20.763], [1.663, 0.7, 16.981], [10.108, 2.304, 20.556], [8.799, 4.73, 18.14], [2.136, 9.3, 20.766], [4.717, 2.449, 18.507], [4.873, 5.745, 18.405], [0.7, 2.72, 16.376], [10.236, 5.917, 18.452], [2.396, 5.591, 14.091], [3.602, 9.299, 22.163], [6.266, 0.556, 21.061], [7.381, 2.307, 20.764], [4.854, 5.805, 20.579], [6.266, 7.554, 21.062], [3.029, 9.737, 17.479], [4.897, 0.553, 22.536], [0.062, 4.801, 15.009], [7.712, 4.056, 22.58], [9.954, 9.272, 18.391], [7.836, 2.053, 17.995], [0.896, 4.231, 18.907], [7.379, 9.305, 20.766], [0.521, 7.383, 14.667], [3.602, 2.298, 22.163], [8.858, 2.304, 22.144], [10.151, 7.554, 22.511], [7.71, 0.557, 22.579], [10.107, 5.803, 20.556], [3.6, 5.799, 22.161], [4.853, 9.304, 20.58], [0.779, 7.732, 18.897], [9.834, 9.16, 14.706], [2.454, 7.548, 22.579], [8.146, 9.917, 18.575], [2.454, 4.049, 22.579], [4.897, 7.55, 22.536], [1.022, 0.549, 21.044], [6.051, 3.968, 18.896], [2.095, 7.812, 16.903], [1.022, 4.049, 21.041], [2.412, 9.089, 13.471], [2.453, 0.548, 22.584], [7.483, 3.777, 17.176], [8.858, 5.803, 22.144], [2.094, 4.08, 17.365], [3.546, 4.143, 18.802], [10.152, 4.051, 22.512], [9.0, 7.474, 17.519], [10.149, 0.554, 22.512], [4.897, 4.052, 22.537], [6.026, 7.508, 18.906], [4.854, 2.306, 20.58], [5.527, 0.534, 18.704], [6.076, 9.136, 16.822], [4.76, 9.087, 18.422], [3.556, 7.356, 18.287], [2.136, 2.298, 20.765], [7.193, 7.477, 16.503], [1.021, 7.55, 21.041], [8.857, 9.303, 22.144], [7.335, 0.402, 17.175], [7.38, 5.804, 20.764], [1.26, 5.951, 17.051], [6.452, 5.683, 17.058], [7.712, 7.554, 22.578], [6.266, 4.055, 21.062], [10.107, 9.304, 20.556], [0.676, 0.408, 18.69], [8.832, 10.329, 15.988], [3.455, 7.559, 15.518], [3.04, 2.122, 17.365], [3.691, 4.615, 11.739], [6.751, 7.316, 13.259], [1.607, 0.669, 14.919], [6.553, 1.764, 14.092], [2.91, 0.361, 13.827], [4.73, 4.039, 14.243], [8.585, 3.27, 15.594], [5.645, 2.499, 16.594], [4.047, 5.99, 14.914], [5.007, 2.17, 14.9], [4.252, 0.486, 15.023]]}, "structure_after_r2SCAN": {"cell_angstrom": [10.5, 10.5, 28.0], "elements": "O Si Si Si O O O Si O O O O O O O Si O O Si Si O O Si O O Si O O Si O Si O Si O Si O O O Si O O O O O Si Si O O O Si O O O O Si O O Si O O O O O Si O Si O Si Si Si O O O O Hf O O O Hf Hf O Hf O Hf Hf O O Hf O O O O Hf O O O O Hf Hf O O O Hf O O Hf O O O O Hf O Hf Hf O O Hf Hf Hf O O O O O O O O O Hf O O Hf Hf Hf Hf O O O O Hf O O O O O O Ti O O Ti O O O Ti Ti O", "tags": "000101011001010100111011011100010111100000010000100101010111101011000101121212111112222212121112122222221121222112121211212212111121221211222111111111111111", "positions_angstrom": [[7.743, 0.365, 5.75], [9.655, 6.299, 8.368], [7.18, 1.645, 6.625], [9.615, 6.684, 11.608], [1.966, 5.513, 5.952], [2.27, 3.404, 9.787], [10.245, 7.582, 7.584], [2.955, 9.945, 10.274], [2.943, 1.051, 10.454], [6.762, 8.245, 5.555], [7.498, 1.3, 8.203], [0.436, 1.825, 11.255], [8.402, 5.485, 7.718], [5.824, 0.937, 11.531], [0.429, 5.288, 8.29], [9.791, 1.494, 12.419], [3.124, 0.401, 6.976], [3.268, 7.054, 7.714], [1.659, 8.291, 12.183], [3.932, 6.272, 11.378], [3.649, 2.17, 12.939], [9.973, 4.476, 5.998], [4.388, 3.599, 12.524], [6.248, 9.086, 12.638], [5.882, 6.712, 7.543], [0.736, 5.883, 13.944], [8.291, 1.933, 11.867], [7.086, 9.717, 10.217], [1.796, 0.036, 7.846], [5.55, 1.588, 6.426], [4.544, 6.226, 8.301], [2.569, 7.176, 11.422], [3.195, 3.532, 8.393], [9.479, 6.541, 9.98], [10.004, 3.265, 15.027], [10.128, 2.478, 13.642], [7.974, 8.05, 14.618], [1.057, 1.199, 8.741], [6.973, 10.341, 8.752], [4.412, 6.795, 5.416], [4.245, 4.676, 7.918], [9.366, 8.758, 5.564], [4.045, 2.17, 8.501], [4.599, 6.427, 9.894], [7.913, 9.271, 6.144], [8.308, 4.665, 6.321], [7.144, 5.593, 5.517], [2.264, 9.379, 8.892], [0.401, 9.348, 16.308], [2.872, 6.86, 6.136], [5.365, 10.351, 8.394], [1.831, 9.691, 11.392], [7.734, 9.245, 7.793], [4.399, 9.376, 10.752], [6.051, 6.814, 5.931], [-0.08, 5.576, 12.524], [7.751, 3.126, 6.295], [6.732, 2.045, 12.277], [9.757, -0.028, 12.99], [5.879, 6.813, 14.763], [8.099, 6.834, 12.167], [1.903, 3.441, 7.381], [0.065, 7.989, 11.972], [0.908, 4.65, 6.858], [4.966, 6.673, 12.541], [5.867, 9.86, 11.298], [0.64, 10.018, 6.875], [0.274, 8.526, 6.384], [4.538, 0.976, 7.543], [1.601, 1.942, 10.107], [1.712, 7.989, 5.746], [5.902, 3.393, 11.883], [3.572, 5.142, 16.283], [1.878, 5.836, 20.493], [1.427, 0.745, 16.738], [9.852, 2.341, 20.286], [8.49, 4.916, 17.918], [1.879, 9.337, 20.496], [4.456, 2.483, 18.245], [4.567, 5.763, 18.142], [0.355, 2.575, 16.266], [10.031, 5.973, 18.219], [2.354, 5.856, 13.784], [3.345, 9.335, 21.893], [6.009, 0.592, 20.792], [7.125, 2.344, 20.494], [4.597, 5.842, 20.309], [6.009, 7.59, 20.792], [2.83, 9.8, 17.228], [4.64, 0.589, 22.266], [0.47, 4.584, 14.898], [7.455, 4.092, 22.31], [9.73, 9.344, 18.179], [7.834, 2.15, 17.604], [0.623, 4.246, 18.609], [7.122, 9.342, 20.497], [0.281, 7.299, 14.62], [3.345, 2.335, 21.894], [8.602, 2.341, 21.874], [9.894, 7.591, 22.241], [7.454, 0.593, 22.309], [9.85, 5.84, 20.286], [3.344, 5.836, 21.891], [4.597, 9.341, 20.31], [0.569, 7.793, 18.647], [9.65, 9.186, 14.554], [2.197, 7.585, 22.31], [7.938, 10.031, 18.311], [2.197, 4.086, 22.309], [4.64, 7.587, 22.267], [0.765, 0.586, 20.774], [5.798, 3.964, 18.618], [1.902, 7.872, 16.684], [0.765, 4.085, 20.772], [2.206, 8.923, 13.582], [2.196, 0.585, 22.314], [7.287, 3.867, 16.917], [8.602, 5.84, 21.874], [1.818, 4.1, 17.055], [3.261, 4.166, 18.524], [9.895, 4.087, 22.242], [8.804, 7.571, 17.334], [9.892, 0.59, 22.242], [4.64, 4.089, 22.268], [5.835, 7.562, 18.582], [4.598, 2.342, 20.311], [5.348, 0.603, 18.497], [5.871, 9.236, 16.589], [4.545, 9.17, 18.155], [3.334, 7.422, 18.099], [1.88, 2.334, 20.496], [6.947, 7.525, 16.484], [0.764, 7.587, 20.772], [8.601, 9.34, 21.874], [7.129, 0.515, 16.902], [7.124, 5.841, 20.495], [1.091, 6.029, 16.88], [6.161, 5.704, 16.862], [7.455, 7.59, 22.308], [6.009, 4.091, 20.792], [9.85, 9.34, 20.286], [0.501, 0.435, 18.479], [8.611, 10.43, 15.697], [3.432, 7.6, 15.452], [2.836, 2.166, 17.023], [3.633, 4.683, 11.617], [6.7, 7.428, 13.228], [1.521, 0.748, 14.643], [6.49, 1.817, 13.889], [2.76, 0.259, 13.568], [4.662, 4.04, 14.094], [8.492, 3.707, 15.312], [5.511, 2.399, 16.386], [3.985, 6.096, 14.712], [4.885, 2.129, 14.66], [4.162, 0.422, 14.678]]}, "run_times": ["melt and quench of 2 cells with the learned potential PET-MAD, 64 runs (156 atoms): 2,020 to 5,730 s each on 4 vCPUs (AMD EPYC, Intel Xeon).", "r²SCAN relaxation, 128 runs (156 atoms): 102 to 724 s each on 16 vCPUs (AMD EPYC, Intel Xeon).", "HSE06 single point, 4 runs (156 atoms): 364 to 575 s each on 16 vCPUs (AMD EPYC)."]}